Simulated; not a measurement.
{"formula": "Ba2AgInO4", "space_group": "P4/mmm", "property": "electronic permittivity and Born charges", "method": {"name": "HSE06 perturbation theory, with the ions held, on the structure from r²SCAN", "program": "dft", "known_error": "In our tests of HSE06 on 19 crystals without moments, the electronic permittivity was typically 2% from the measured one, and at worst 35% too low."}, "notes": ["The indices and the reflectance, at normal incidence, hold well below the gap and above the vibrations, and the polarisability is by Clausius and Mossotti's relation. A single permittivity is a mean over directions, and the single index and the reflectance follow from the mean electronic permittivity. The principal indices are listed lowest first, and the birefringence is their spread.", "Tensors have x along a and y in the plane of a and b, and a Born tensor is that of the atom at its site's listed position, with a row for each direction of the field. An element's sites are numbered in the structure's order.", "The structure's stability wasn't tested in HSE06.", "The remaining notes are on the crystal's structure and ground state.", "r²SCAN puts Cu's and Ag's filled d levels too high, so such a compound's gap is typically 0.8 to 1.5 eV too narrow, and can close."], "values": {"electronic_permittivity": 4.1, "refractive_index": 2.03, "principal_refractive_indices": [2.002, 2.002, 2.072], "birefringence": 0.07, "reflectance_below_the_gap": 0.115, "electronic_polarisability_Å3_per_formula_unit": 18.1, "electronic_permittivity_tensor": [[4.01, 0, 0], [0, 4.01, 0], [0, 0, 4.29]], "born_charges_e": [{"site": "Ag", "mean": 0.39, "tensor": [[-0.48, 0, 0], [0, -0.48, 0], [0, 0, 2.13]]}, {"site": "Ba", "mean": 2.7, "tensor": [[2.89, 0, 0], [0, 2.89, 0], [0, 0, 2.31]]}, {"site": "In", "mean": 3.49, "tensor": [[3.39, 0, 0], [0, 3.39, 0], [0, 0, 3.7]]}, {"site": "O1", "mean": -2.45, "tensor": [[-2.37, 0, 0], [0, -2.89, 0], [0, 0, -2.08]]}, {"site": "O2", "mean": -2.2, "tensor": [[-1.72, 0, 0], [0, -1.72, 0], [0, 0, -3.15]]}]}, "structure": {"cell": {"a": 4.161, "c": 8.592}, "sites": [["Ag", "1a", 0, 0, 0], ["Ba", "2h", 0.5, 0.5, 0.2795], ["In", "1b", 0, 0, 0.5], ["O", "2e", 0, 0.5, 0.5], ["O", "2g", 0, 0, 0.2347]], "relaxed_in": "r²SCAN", "starting_structure": "a calculated one, made by putting other elements into a structure from the Materials Project or the Crystallography Open Database and relaxing it with the learned potential PET-OMat"}, "ground_state": {"method": "r²SCAN", "program": "dft", "energy_above_hull_meV_per_atom": 14, "magnetic_order": "none"}, "run_times": {"this_property": ["HSE06 single point (8 atoms, 32 k-points): 9 s on 16 vCPUs (AMD EPYC).", "HSE06 DFPT permittivity and Born charges with their ground state (8 atoms, 32 k-points, 256-point k-mesh for the field's response in a reduced basis, 600-point k-mesh for the sum of the electric susceptibility, 18-point k-mesh for the exact exchange in that response): 13 min on 16 vCPUs (AMD EPYC).", "Together these used 3.6 vCPU-hours."]}}